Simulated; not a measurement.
{"what": "the Ge 2p XPS line, atom by atom", "series": ["the Ge 2p line in this stack, by the atom's bonds and depth, with typical atoms of the commonest and the most unlike bondings", "the core lines of SiO₂ on Si(001) (model 3) and of stacks of the same bonding, by the channel's share of Ge"], "stack": "SiO₂ on strained Si₀.₅Ge₀.₅(001)", "model": "The clean cell has 208 atoms and is 10.9 × 10.9 Å in the plane. It repeats 18 Å of Si₀.₅Ge₀.₅ and 12 Å of amorphous SiO₂, with no vacuum. In the plane the Si₀.₅Ge₀.₅ has r²SCAN's lattice constant of Si (a = 5.444 Å). The alloy is ordered, but its atoms that bond to the film's anions are all Si, and so are those that bear H. Its band edges are those of a 16-atom cell, which in r²SCAN lay within 0.06 eV (about 10% of the gap) of the mean of six random 64-atom ones. The film is one small, fully bonded network of about 2.2 g/cm³, which stands in for the glass. The channel's atoms with one, two and three bonds to O number 2, 5 and 2 at interface 1, and 2, 5 and 0 at interface 2. The cell has the bonds of a model of SiO₂ on Si(001). That is one of 48 networks that were annealed by switching bonds under a model of springs, with six H atoms on chosen sorts of site. The learned potential PET-MAD relaxed the lowest, and r²SCAN chose among eight for a low energy, a clean gap, a small field in the channel and a usual density. The cell was aged until 47 anneals and pushes with PET-MAD proposed nothing that r²SCAN put 0.01 eV lower. r²SCAN then relaxed its atoms and its period. A real interface has many local structures, and this is only one. The disorder of so small a cell leaves a built-in field of about 0.5 V/nm in the film, in HSE06, which shifts its levels with depth.", "method": "XPS binding energies by ΔSCF in VASP 6.6.1, with plane waves to 420 eV and PAW potentials, in the screened hybrid HSE06, the meta-GGA r²SCAN and the GGA PBEsol, each self-consistent. A binding energy is the total energy with one core electron taken from one atom, less the ground state's, with the atoms held. The valence electrons relax about the hole. The hole is spherical and has no spin, and the other core electrons are frozen, so there are no multiplets, spin–orbit splittings, satellites or widths. The structures were relaxed beforehand in our DFT code's HSE06. The runs have the one k-point (¼, ¼, ¼). The electron leaves the cell, and the hole's periodic images are removed by this study's own solution of Komsa and Pasquarello's model, with the layers' calculated optical permittivities. That leaves a lone hole at its nearest interface, with the thick layer on each side going on for ever, and with any layer of under 8.5 Å between them as it is. No layer has free carriers. The PAW files are Ge_d_GW, H, O and Si_GW. VASP's warning from BRMIX comes once, as a charged cell's run starts from neutral atoms' densities, and is harmless there. Where mixing didn't settle, a run went on by direct minimisation, and any error from FEXCP is that first try's.", "known_errors": "Against measurements, this study's HSE06 values (r²SCAN's at metals) were off on average by 0.32 eV (28.4%) in 55 shifts of atoms at interfaces or defects (with the right sign in 50 of the 51 of 0.3 eV or more), 0.33 eV (12.1%) in 16 shifts between layers (with the right sign in 16 of the 16 of 0.3 eV or more) and 0.42 eV (42% of a typical shift of 1 eV) in 38 lines counted from another element's or from a metal's Fermi level. Our marks are 25% with nine right signs in ten for each of the first two groups, and 0.5 eV for the third. By those, the first misses. Without GeO₂'s values, whose miss led us to change Ge's PAW file, the first group was 0.29 eV (26.6%) off, and the first misses. 49 more measured values have no calculated one. A measured peak's assignment to a bonding is itself often inferred, and some were measured on another shell, as Ga's and Ge's 3d. Of the shifts in the first two groups, Ge's 5 were 0.70 eV (39%) off, too small. As a test of the frozen core, HSE06's shifts between gas molecules were set against all-electron ΔSCF in PySCF: Ge 2p was, on average over 4 shifts, 0.04 eV (1%) too large. In r²SCAN, a cell of twice the area moved six shifts in three clean stacks by up to 0.04 eV (4% of a shift of 1 eV), and a 4 × 4 mesh of k-points by up to 0.01. A shift between two layers includes this model's interface dipole. Its error can only be judged from the band offsets, which have the functional's own error too. In our DFT code's HSE06 its barrier for electrons from Si₀.₅Ge₀.₅ into amorphous SiO₂, as a mean over its interfaces, is 0.70 eV (23%) under one laboratory's measurement.", "conventions": "A shift is positive where the binding energy is higher, and counts from a layer's mean line in the clean stack: Ge 2p from that of the Si₀.₅Ge₀.₅. A mean line is that of the layer's regular inner atoms, with their mean initial state and the mean screening of up to three of them. A shift's initial-state part is that of the core's Kohn–Sham level in the ground state, and its final-state part is the rest, which comes from how the hole is screened. Each binding energy is calculated as a difference from the same line in a gas. A shift uses no measured value. The valence edge of Si₀.₅Ge₀.₅ is its bulk's, at the layer's middle in the clean stack, in each functional's own bands, and a crystal's includes spin–orbit coupling. Its distance from this cell's last filled level is our DFT code's, with r²SCAN's for PBEsol. A measurement from the Fermi level is higher by that level's height over the edge. An IAO charge is an atom's charge in our DFT code's intrinsic atomic orbitals, in HSE06, without the hole. Atoms keep their numbers in the clean stack. A depth counts from the plane that divides two layers, which an interface's own atoms can lie on either side of. Both interfaces are strained Si₀.₅Ge₀.₅(001) under SiO₂.", "mean_lines": [{"line": "Ge 2p", "layer": "Si₀.₅Ge₀.₅", "inner_atoms": 36, "of_which_a_hole_counts_in_the_mean": 1, "shift_eV": "the zero", "Ge 2p binding energy from the valence edge of Si₀.₅Ge₀.₅, less that of gaseous GeH₄ from the vacuum, eV": {"HSE06": -7.7, "r²SCAN": -7.59, "PBEsol": -7.35}, "standard_deviation_of_their_initial_state_shifts_in_PBEsol_eV": 0.05, "slope_of_the_layer's_initial_state_shifts_along_z_in_PBEsol_eV_per_nm": -0.03, "part of the line that is screening by the other layers, in the continuum model, eV": 0.02}], "atoms_with_a_hole": [{"atom": "Ge103", "place": "0.5 Å into the Si₀.₅Ge₀.₅ from interface 1", "bonds_angstrom": {"Si105": 2.391, "Si96": 2.394, "Si125": 2.456, "Ge95": 2.486}, "iao_charge": -0.24, "Ge 2p shift, eV": {"HSE06": 0.12, "r²SCAN": 0.09, "PBEsol": 0.08}, "parts_of_PBEsol's_shift_eV": {"initial_state": -0.02, "final_state": 0.1}}, {"atom": "Ge56", "place": "9.0 Å into the Si₀.₅Ge₀.₅ from interface 2", "bonds_angstrom": {"Si64": 2.376, "Si48": 2.378, "Ge43": 2.414, "Ge59": 2.418}, "iao_charge": -0.05, "Ge 2p shift, eV": {"HSE06": -0.01, "r²SCAN": -0.01, "PBEsol": -0.01}, "parts_of_PBEsol's_shift_eV": {"initial_state": -0.01, "final_state": 0.0}}], "agreement_of_the_functionals_on_those_shifts": {"margin": 0.1, "all methods": {"on_each_atom's_sign": {"agree": 0, "disagree": 0, "too_close_to_tell": 2}, "on_each_pair's_order": {"agree": 0, "disagree": 0, "too_close_to_tell": 1}}, "r²SCAN against HSE06": {"on_each_atom's_sign": {"agree": 0, "disagree": 0, "too_close_to_tell": 2}, "on_each_pair's_order": {"agree": 0, "disagree": 0, "too_close_to_tell": 1}, "mean_difference": -0.015, "mean_absolute_difference_as_percent_of_the_mean_size": null, "mean_absolute_difference_in_changes_between_atoms_as_percent_of_their_mean_size": 23.1}, "PBEsol against HSE06": {"on_each_atom's_sign": {"agree": 0, "disagree": 0, "too_close_to_tell": 2}, "on_each_pair's_order": {"agree": 0, "disagree": 0, "too_close_to_tell": 1}, "mean_difference": -0.02, "mean_absolute_difference_as_percent_of_the_mean_size": null, "mean_absolute_difference_in_changes_between_atoms_as_percent_of_their_mean_size": 30.8}}, "PBEsol's initial-state shifts of all the Ge atoms, with no hole": [{"layer": "Si₀.₅Ge₀.₅", "bonded_to": "two Ge and two Si", "atoms": 36, "mean_eV": 0.0, "range_eV": [-0.12, 0.12]}, {"layer": "Si₀.₅Ge₀.₅", "bonded_to": "three Si and one Ge", "atoms": 8, "mean_eV": -0.15, "range_eV": [-0.29, -0.02]}], "median minutes for one hole on 32 CPUs, with each functional starting from the last one's orbitals": {"PBEsol": 5.0, "r²SCAN": 6.0, "HSE06": 31.2}, "run_times": ["single points of the ground state in VASP, in PBEsol, then r²SCAN, then HSE06 (208 atoms): 1,834 s on 32 vCPUs (AMD EPYC).", "single points with a core hole in VASP, in PBEsol, then r²SCAN, then HSE06, 2 runs (208 atoms): 2,406 to 2,672 s each on 32 vCPUs (AMD EPYC)."]}